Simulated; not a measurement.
{"formula": "Y2PdAu", "space_group": "P4/mmm", "property": "Mössbauer parameters", "of": {"nucleus": "197Au"}, "method": {"name": "r²SCAN", "program": "dft", "known_error": "Those of linear gold(I) were 11 to 38% too small, and those of square-planar gold(III) up to 1.9 mm/s off, most of all where the measured one is near zero."}, "notes": ["Spin–orbit coupling is left out, which can move the gradients at and beside Au. In our tests it moved some heavy elements' by next to nothing, and Bi's in Bi₂Se₃ by over half.", "The line was fitted to shifts from −1.47 to +2.45 mm/s, so one outside that range may be further off."], "caution": "Some of these results are doubtful; see the notes after them.", "values": {"sites": {"Au": {"isomer_shift_mm_per_s": null, "quadrupole_splitting_mm_per_s": -0.11}}}, "structure": {"cell": {"a": 3.545, "c": 7.083}, "sites": [["Y", "2g", 0, 0, 0.2444], ["Pd", "1c", 0.5, 0.5, 0], ["Au", "1d", 0.5, 0.5, 0.5]], "relaxed_in": "r²SCAN", "starting_structure": "a calculated one from the Alexandria database"}, "ground_state": {"method": "r²SCAN", "program": "dft", "energy_above_hull_meV_per_atom": 47, "magnetic_order": "none"}, "notes_on_the_results": {"notes": ["The parameters are for atoms at rest. Velocities are for the γ ray of 77.3 keV. The splitting has the sign of eQVzz, for the ground level's tabulated quadrupole moment Q of +547 mb (Stone, IAEA, INDC(NDS)-0833, 2021).", "At Au the isomer shift comes out as +6.25 mm/s.", "At Au, a coarser mesh of k-points changes the quadrupole splitting by 0.03 mm/s.", "So its gradient, in 10²¹ V/m², isn't given as a value: Vzz = −1.02 along c and η = 0.", "By Löwdin's projections in the DFT code, Au's d orbitals hold 9.59 electrons, and dxy + dx²−y² − (dxz + dyz)/2 − dz² is +0.01, with z along the axis of Vzz. These counts move charge from anions to cations, so they compare only between sites with like neighbours, and to about 0.03 electron. A positive imbalance makes Vzz more positive, but uneven p orbitals, which aren't counted, often outweigh it.", "The isomer shift is against a source in Pt, from the density at the nucleus by a straight line that is fitted to the measured shifts of 12 sites. It misses those by nearly a fifth of their range, so the shift isn't given as a value.", "The remaining notes are on the crystal's structure and ground state.", "The crystal lies 47 meV per atom above another structure of this formula, one from Alexandria in space group P2_1/m."]}, "run_times": {"this_property": ["r²SCAN single point with electric field gradients (4 atoms, 10,648 k-points): 1.8 min on 4 vCPUs (Intel Xeon).", "r²SCAN single point with electric field gradients on a coarser k-mesh as a check (4 atoms, 4,096 k-points): 27 s on 4 vCPUs (AMD EPYC).", "r²SCAN single point (4 atoms, 2,366 k-points): 50 s on 4 vCPUs (Intel Xeon).", "Together these used 12 vCPU-minutes."]}}